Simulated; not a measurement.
{"formula": "CsF", "space_group": "Fm-3m", "property": "the elastic constants, and the bulk, shear and Young's moduli", "method": {"name": "small strains, starting from the crystal as relaxed in BEEF-vdW", "program": "VASP 6.6.1", "run_in": "BEEF-vdW", "as_run": ["VASP strained the relaxed crystal, in BEEF-vdW."], "in_general": "The cell is strained slightly along each independent direction, its atoms are relaxed, and the elastic constants are read from the stresses, in the ground state's own method and magnetic order. The moduli are Hill's means for a dense polycrystal at 0 K. They say how a perfect crystal gives at first, and nothing of when it yields or breaks. Our DFT code, VASP or ABINIT gives the forces and stresses, and our own scripts fit the constants to them. Outside our DFT code they also relax the atoms, and they correct VASP's stress for its cutoff."}, "notes": ["VASP strained the relaxed crystal, in BEEF-vdW."], "values": {"bulk_modulus_in_GPa": 18, "shear_modulus_in_GPa": 9, "Young's_modulus_in_GPa": 23}, "structure": {"cell": {"a": 6.211}, "sites": [["Cs", "4a", 0, 0, 0], ["F", "4b", 0.5, 0.5, 0.5]], "relaxed_in": "BEEF-vdW", "starting_structure": "a measured one from the Crystallography Open Database"}, "notes_on_the_results": {"notes": ["Elastic constants in GPa (atoms relaxed under strains of about 1%): C₁₁ = 33.8, C₁₂ = 10.5, C₄₄ = 7.2.", "A polycrystal, by Hill's mean: bulk modulus 18.3 GPa, shear modulus 8.7 GPa, Young's modulus 22.6 GPa, Poisson's ratio 0.29."]}, "run_times": {"this_calculation": ["The learned potential PET-OMat, finite-difference Hessian to precondition DFT's relaxation, 2 runs (2 atoms): 1 s each on 4 vCPUs (AMD EPYC).", "VASP, BEEF-vdW relaxation in a fixed cell for the elastic constants, 2 runs (2 atoms, 7×7×7 k-mesh, 1 step): 25 s each on 16 vCPUs (AMD EPYC).", "Together these used 13 vCPU-minutes."]}}